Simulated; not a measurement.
{"formula": "MnF4", "space_group": "I4_1md", "property": "magnetic ground state among collinear orders", "method": {"name": "r²SCAN+U (U = 1.7 eV on Mn)", "program": "dft", "known_error": "On oxides and halides with a U in our tests, it told rightly whether a magnet has a net moment or is an antiferromagnet in 158 of 184, missed measured ordered moments by 0.3 μB on average, and gave an order to 10 of 11 that really have none. Its competing phases and elements may have used any of our builds. Put on one zero, their energies agreed within 0.13 meV per atom in nine of ten, but about one magnetic run in fifty ended in another state."}, "notes": ["The moments are spins alone, and a site's is that within a sphere whose radius is about 0.4 of its atom's shortest bond.", "A label such as F1 counts that element's sites, in the structure's order.", "In our tests on five chlorides and bromides, the gap in r²SCAN with a U was up to 1.5 eV too narrow. We have tested no fluoride, whose gap may be several eV too narrow."], "caution": "Some of these results are doubtful; see the notes after them.", "structure": {"cell": {"a": 6.323, "c": 5.707}, "sites": [["Mn", "4a", 0, 0, 0], ["F", "8b", 0, 0.2004, 0.7998], ["F", "8b", 0, 0.206, 0.2543]], "relaxed_in": "r²SCAN+U (U = 1.7 eV on Mn)", "starting_structure": "a calculated one from the Alexandria database"}, "values": {"magnetic_order": "ferromagnetic", "kind_of_order_is_decided_in_this_method": true, "net_moment_μB_per_formula_unit": 3.0, "magnetisation_T": 0.61, "site_moments_μB": {"Mn": 2.38, "F1": 0.06}, "list_of_orders": [{"order": "parallel spins", "energy_meV_per_magnetic_atom": 0}, {"order": "spins opposed in 1/4 of the Mn–Mn pairs at 3.47 Å, half at 5.30 Å and 3/4 at 7.21 Å", "energy_meV_per_magnetic_atom": 1.3}, {"order": "spins opposed in 1/4 of the Mn–Mn pairs at 3.47 Å, half at 5.30 Å and half at 7.21 Å", "energy_meV_per_magnetic_atom": 1.4}, {"order": "spins opposed in half of the Mn–Mn pairs at 3.47 Å, half at 5.30 Å and half at 7.21 Å", "energy_meV_per_magnetic_atom": 2.8}, {"order": "spins opposed in all of the Mn–Mn pairs at 3.47 Å, none at 5.30 Å and all at 7.21 Å", "energy_meV_per_magnetic_atom": 6.6}]}, "ground_state": {"method": "r²SCAN+U", "program": "dft", "energy_above_hull_meV_per_atom": 0}, "notes_on_the_results": {"notes": ["By their coarse meshes of k-points, the list's energies can be several meV off.", "This is the lowest state found from eight collinear starts. The list's distances and energies, per Mn, are from rougher runs with fewer k-points, on the structure relaxed from parallel spins. With the full k-points, and relaxed only where that promised a gain, the best other state lies 1.4 meV per Mn higher. The list leaves out further states, from +3.0 up."]}}